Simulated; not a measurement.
{"property": "adsorption energy", "adsorbate": "GaEt3", "adsorbate_name": "triethylgallium", "adsorbate_formula": "C6H15Ga", "surface": "bare monoclinic HfO₂(001)", "series": ["Adsorption of GaEt3 on monoclinic HfO₂(001), changing how the surface is ended"], "definition": "The energy of the slab with one adsorbate, less those of the relaxed clean slab and the free adsorbate, so that a negative one means binding. It has no zero-point, thermal or spin–orbit term.", "method": "Plane-wave PAW DFT, with a dipole correction and Gaussian smearing of 0.01 eV, extrapolated to none. r²SCAN+rVV10 relaxed the slabs at a cutoff of 570 eV with the Γ point. rev-vdW-DF2, RPBE-D3, HSE06-D3 and ωB97M-V are self-consistent single points on those structures, at 510 eV (570 for ωB97M-V). D3 is the dftd3 library's, with zero damping for RPBE and Becke–Johnson damping for HSE06. The free adsorbate is in a box, at Γ, relaxed from a conformer that the learned potential OrbMol chose. The DFT code's cutoffs are the middle of a smooth edge, and its single points have its search for lower electronic states. The slab's runs have no spin, and that with the adsorbate was tested for a magnetic state.", "slab": "The slab was cut from the bulk crystal, with 4 trilayers, of which the lowest is held. Its back is bare and relaxed. Its cell has 64 O and 32 Hf, and one adsorbate on one side, which is 0.95 per nm².", "search": "The learned potential PET-MAD with D3 and another learned potential proposed poses from 240 starts and 48 further moves. DFT took a few steps in 10 trials, and went on to relax 4. The search was for the whole molecule, and didn't look for its reactions, whose products may lie much lower. Starts were put in contact, so a barrier may lie between the gas and a structure here.", "known_errors": "Against 25 measured energies of small molecules on bare MgO, TiO₂ and ZnO, r²SCAN+rVV10 passed our check. It missed them by 0.12 eV on average (20% of their mean), always binding too strongly, and changes between like cases by 0.08 eV (23%). The other methods' errors in the energies were 9% in rev-vdW-DF2, 17% in RPBE-D3, 24% in HSE06-D3 and 19% in ωB97M-V. None of those adsorbates had Ga, so this case counts as unchecked. In 76 adsorptions of molecules on silicon and, less often, its oxide and nitride, mostly weak ones, the mean differences from our values corrected to CCSD(T) were 8% (0.05 eV) for r²SCAN+rVV10, 10% for rev-vdW-DF2, 12% for ωB97M-V, 15% for RPBE-D3 and 17% for HSE06-D3. In 70 random cases, two searches that were at least as thorough as this one differed by over 0.05 eV in five (by up to 1.2 eV, or about 50%), and in a sixth only one of them found a minimum with the molecule whole. So a lower structure is missed in a few per cent or more. In 25 cases, 1.3 to 2 times the area moved the energy by 0.02 eV on average (1%), and 0.19 at most. In 27 cases on nine crystalline faces, a slab half as thick again moved it by 0.01 eV on average (1%) and 0.08 at most, but on rutile TiO₂(110) the thickness moved it by up to 0.3 eV (12%).", "notes": ["The energies here count from a higher, metastable form."], "adsorption_energy_eV": {"r²SCAN+rVV10": -1.96, "rev-vdW-DF2": -1.49, "RPBE-D3": -1.37, "HSE06-D3": -2.04, "ωB97M-V": -1.95}, "agreement": "The 5 functionals agree on the sign. They span 0.67 eV, or 34% of r²SCAN+rVV10's value.", "log10_of_the_desorption_rate_per_s": {"about": "Only an estimate, which takes the binding energy for the barrier. Its prefactor of 1e16 per second is assumed, and could be off by two or three powers of ten. Each 0.1 eV of error in the energy is about another, and r²SCAN+rVV10 mostly binds too strongly, so the true rate is probably higher, and may lie outside the range. A reaction may come first.", "150 °C": {"r²SCAN+rVV10": -7, "range_over_the_functionals": [-8, 0]}, "300 °C": {"r²SCAN+rVV10": -1, "range_over_the_functionals": [-2, 4]}}, "in_r²SCAN+rVV10": {"geometry": {"about": "A bond here is a distance within 0.4 Å of the sum of two covalent radii, or 0.3 Å with H.", "binding": "1 of its C is bonded to 1 Hf of the surface; its Ga is bonded to 1 O of the surface; 1 of its H is bonded to 1 Hf of the surface.", "bonds_to_the_surface": {"adsorbate C (which had bonds to 1 C, 2 H and 1 Ga) to surface Hf (which had bonds to 5 O)": {"ang": [2.53], "bond_index_ICOBI": [0.34]}, "adsorbate Ga (which had bonds to 3 C) to surface O (which had bonds to 2 Hf)": {"ang": [1.96], "bond_index_ICOBI": [0.51]}, "adsorbate H (which had bonds to 1 C) to surface Hf (which had bonds to 5 O)": {"ang": [2.25], "bond_index_ICOBI": [0.06]}}, "height_of_its_lowest_C_over_the_outermost_O_ang": 1.55, "its_most_changed_bonds_free_and_adsorbed_ang": {"Ga–C": [[1.971, 2.129], [1.971, 1.977], [1.971, 1.972]], "C–H": [[1.097, 1.11], [1.092, 1.097], [1.092, 1.097], [1.092, 1.096]]}, "angles_free_and_adsorbed_deg": {"at its bonded Ga": [[119.9, 120.0, 120.0], [107.0, 113.9, 123.5]]}, "largest_move_in_the_slab_but_for_H_ang": {"O": 0.21}, "shortest_distance_to_its_periodic_images_ang": 3.84}, "parts_of_the_energy_eV": {"straining_the_slab": 0.46, "straining_the_adsorbate": 0.86, "between_its_periodic_images_without_the_slab": -0.03, "joining_the_two_in_those_shapes": -3.25}, "rVV10's_term_within_the_whole_eV": -0.66, "bader_charges_e": {"net_on_the_adsorbate's_atoms": 0.03, "at_its_closest_bonds_before_and_after": {"adsorbate C (which had bonds to 1 C, 2 H and 1 Ga)": [-0.36, -0.51], "adsorbate Ga (which had bonds to 3 C)": [1.26, 1.39], "surface O (which had bonds to 2 Hf)": [-1.3, -1.35], "adsorbate H (which had bonds to 1 C)": [-0.02, -0.07]}}, "dipole_of_the_free_adsorbate_debye": 0.01, "shift_of_the_vacuum_level_on_adsorption_eV": -0.43, "other_relaxed_structures": [{"binding": "Its Ga is bonded to 1 O of the surface; 1 of its H is bonded to 1 Hf of the surface.", "closest_bonds": ["adsorbate Ga (which had bonds to 3 C) to surface O (which had bonds to 2 Hf), 2.00 Å", "adsorbate H (which had bonds to 1 C) to surface Hf (which had bonds to 5 O), 2.35 Å"], "energy_from_the_same_zero_eV": -1.81}], "structure": {"about": "In Å, from the slab's nearest atom, with z along the outward normal.", "cell_ang": [[10.179, 0.0, 0.0], [0.0, 10.368, 0.0], [0.0, 0.0, 31.0]], "adsorbate": ["Ga 0.34 -0.54 1.85", "C 1.84 1.77 2.72", "C 2.07 0.31 2.32", "H 2.77 2.32 2.84", "H 1.25 2.31 1.97", "H 1.28 1.83 3.66", "H 2.54 -0.24 3.14", "H 2.78 0.24 1.49", "C -2.60 -0.40 2.10", "C -1.31 -0.31 2.90", "H -2.68 -1.38 1.61", "H -3.50 -0.27 2.71", "H -2.66 0.38 1.33", "H -1.25 0.67 3.40", "H -1.31 -1.06 3.70", "C 1.38 -3.19 2.49", "C 0.50 -2.61 1.38", "H 2.44 -3.02 2.27", "H 1.16 -2.73 3.45", "H 1.22 -4.27 2.60", "H -0.56 -2.80 1.59", "H 0.70 -3.29 0.53"], "nearest_atoms_of_the_slab": ["O 0.00 0.00 0.00", "Hf 1.26 -1.55 -0.79", "O -0.01 -5.48 -0.02", "O -2.32 -2.76 -0.33", "O 2.91 -2.70 -0.37", "O 0.48 -3.01 -1.99", "Hf -1.12 -4.13 -1.13", "O -2.37 2.48 -0.27", "O 2.79 2.46 -0.30", "Hf -3.85 -1.46 -0.90", "O 5.08 -0.21 -0.01", "Hf 3.93 1.05 -1.13", "Hf -1.20 1.16 -1.16", "O -2.62 -0.16 -1.68", "O 2.44 -0.19 -1.62", "Hf 1.26 3.69 -0.93", "O 2.49 -5.36 -1.68", "Hf 4.01 -4.13 -1.18"]}}, "orbital_levels_from_the_vacuum_eV": {"about": "A thin slab's edges differ from a thick crystal's, and may be those of either face. An empty level within 1.2 eV of the vacuum is left out.", "r²SCAN+rVV10": {"clean_slab_over_the_whole_zone": {"highest_filled": -7.39, "lowest_empty": -3.16}, "free_adsorbate": {"highest_filled": -5.84}, "with_the_adsorbate_on_the_mesh": {"highest_filled": -5.94, "lowest_empty": -2.72, "shares_of_those_on_the_adsorbate": [0.93, 0.0]}}, "HSE06": {"clean_slab_over_the_whole_zone": {"highest_filled": -8.09, "lowest_empty": -2.76}, "free_adsorbate": {"highest_filled": -6.43}, "with_the_adsorbate_on_the_mesh": {"highest_filled": -6.49, "lowest_empty": -2.36, "shares_of_those_on_the_adsorbate": [0.93, 0.0]}}}, "runs_below": "They are those on the slab with its adsorbate, and any that ran out of memory. The references' had like inputs, and are left out with their warnings. The first steps were stopped after six on purpose, which the DFT code can call a failure.", "run_times": ["relaxations with a learned potential, and not DFT (118 atoms): 30 s on one shared H100.", "search for poses with the learned potential PET-MAD-S 1.6.0 and D3 (118 atoms): 1,093 s on 16 vCPUs (Intel Xeon).", "r²SCAN+rVV10 first steps from several poses in the DFT code, 3 runs (118 atoms): 397 to 735 s each on 8 vCPUs (AMD EPYC, Intel Xeon).", "r²SCAN+rVV10 relaxation, 4 runs (118 atoms): 176 to 817 s each on 8 vCPUs (AMD EPYC, Intel Xeon).", "r²SCAN+rVV10 single point, 3 runs (118 atoms): 213 to 280 s each on 8 vCPUs (AMD EPYC).", "rev-vdW-DF2 and RPBE single points (118 atoms): 44 s on 8 vCPUs (AMD EPYC).", "HSE06 single point (118 atoms): 499 s on 8 vCPUs (AMD EPYC).", "run in the DFT code that needed more memory: 1,072 s on 8 vCPUs (AMD EPYC).", "ωB97M-V single point (118 atoms): 2,489 s on 16 vCPUs (Intel Xeon)."]}